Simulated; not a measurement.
{"fragment": "chain-C6", "formula": "C6", "abbreviations": {"chain-C6": "a chain of bare carbon atoms, C6"}, "face": "PtSi(011)", "about": "Part of a survey of atoms and small clusters of C, B, Si and P, some with N or O, which a precursor or co-reactant might leave in the thermal atomic layer deposition of PtSi on itself. The slab was cut from the crystal at rev-vdW-DF2's lattice (a = 5.657, b = 3.626, c = 5.967 Å), and is 8.2 Å thick, with its lowest 50% of atoms held and Si outermost. In rev-vdW-DF2 it had the lowest surface energy of 37 endings of 9 low-index faces that aren't polar, each in its smallest cell, at chemical potentials midway between those of the film's equilibria with its two neighbouring solids. In rev-vdW-DF2's tests of this slab with Cl, CO and an adatom, a finer k-mesh than the energies' moved an energy of adsorption by up to 0.02 eV (1.4%), and more held layers by 0.11 eV (9.7%), where the percentages are of those energies' mean size.", "method": "Plane-wave PAW DFT. rev-vdW-DF2 made the structures and vibrations, from starts that learned potentials proposed, and r²SCAN+rVV10, optB88-vdW and RPBE are single points on those structures. optB88-vdW is close kin to rev-vdW-DF2, so their agreement shows little, and RPBE has no dispersion, so it binds large fragments too weakly. A star marks what is adsorbed. Each fragment is alone in its cell on a clean face, where a film that grows is crowded and rough. Energies are electronic, with no zero-point energy unless they say so. The slab is Pt48Si48, with its lowest 48 atoms held, in a cell of 1.58 nm² by 25 Å, with a dipole correction. Its k-mesh is 2×2 shifted for structures and 2×2 shifted for energies, which are extrapolated from a Gaussian smearing of 0.2 eV. Each energy had a search for lower electronic states. rev-vdW-DF2's also tested for a magnet, and the other methods have spin only where it found one. Free molecules and solids were relaxed in rev-vdW-DF2 too, in cells and meshes of their own, and each method has one cutoff for them and the slab. Atoms count as bonded within 1.22 times the sum of their covalent radii plus 0.1 Å, and hollows of different stacking aren't told apart. Wavenumbers are with the slab held still, so by the reduced mass the stretch of a bond to one of its atoms is too low, by up to about half where that atom is much the lighter.", "search": "The learned potential PET-MAD relaxed 112 starts, which were made by docking it at random sites. It then tried 96 changes to the lowest. Another learned potential relaxed 144 more starts. DFT relaxed 5 of the proposed structures.", "known_errors": ["Against 9 binding energies of H, O and small molecules on Ru, Rh and Ir, derived from measurements, the mean absolute error was 0.33 eV (29% of the mean size) in rev-vdW-DF2, 0.49 (43%) in r²SCAN+rVV10, 0.33 (29%) in optB88-vdW and 0.29 (25%) in RPBE. In rev-vdW-DF2, all of them were too strong. RPBE's error is mostly that of NH₃ and two alkanes, which it binds too weakly or not at all. In rev-vdW-DF2, 7 differences between them of over 0.2 eV (0.61 on average) were 25% off, and 100% had the right sign. So rev-vdW-DF2 missed our pass mark (0.2 eV and 25%, with differences under 50% off and 85% right in sign). Trends between faces are barely tested. No measured case had a halogen, a precursor or a large ligand, or was on Mo or a compound.", "No measured case had B, Si, P, a bare cluster or a C–C scission, and the error in an energy of formation grows with each atom.", "A random 75 early fragments were searched again, about three times as hard and from another seed. In rev-vdW-DF2 that found a state over 0.1 eV lower (3% of a mean formation energy) in 6 of them, by at most 0.8 eV. The larger ones among them had had about 50 to 65 starts on PET-MAD, where later ones have 112."], "first_starts_that_became_something_else_on_PET-MAD": {"cyclo[C(CC)CCC]*": 2, "ring-C6*": 1, "cyclo[C(C)C(CC)C]*": 1}, "formation_energy_eV": {"reaction": "6 CH4(g) → chain-C6* + 12 H2(g)", "rev-vdW-DF2": 11.99, "r²SCAN+rVV10": 13.01, "optB88-vdW": 11.69, "RPBE": 12.95, "range": "1.32 eV, 11% of their mean size (1.32 eV without RPBE)", "signs": "agree"}, "formation_energy_per_atom_eV": {"rev-vdW-DF2": 2.0, "r²SCAN+rVV10": 2.17, "optB88-vdW": 1.95, "RPBE": 2.16}, "in_rev-vdW-DF2": {"bonded": "C to 1 Si (×2)", "bonds_to_the_slab_Å": {"C1–Si(s)": [1.8], "C6–Si(s)": [1.8]}, "own_bonds_Å": {"C1–C2": 1.24, "C2–C3": 1.33, "C3–C4": 1.24, "C4–C5": 1.33, "C5–C6": 1.24}, "bader_charge_e": -1.6, "bader_charges_e": {"C1": -0.61, "C2": -0.18, "C3": -0.01, "C4": -0.01, "C5": -0.18, "C6": -0.61}, "work_function_eV": {"clean": 5.07, "with_it": 5.14}, "largest_move_of_a_slab_atom_Å": 0.11, "poses_and_their_eV_above_it_on_the_structures_mesh": [["C to 1 Si (×2)", 0.0], ["C to 1 Si (×2)", 0.02], ["C to 1 Si (×2); C to 2 Pt and 1 Si", 0.13], ["C to 1 Si (×3)", 0.25]], "structure_Å": "C1 0.00 0.00 1.70; C2 -0.88 -0.11 2.57; C3 -2.07 -0.27 3.16; C4 -3.29 -0.48 3.16; C5 -4.48 -0.64 2.58; C6 -5.35 -0.73 1.70; Si(s) 0.43 -0.13 -0.04; Si(s) -5.72 -0.56 -0.05"}, "run_times": ["a search for a fragment's poses with the learned potential PET-MAD (102 atoms): 1,062 s on 16 vCPUs (Intel Xeon).", "relaxations with a learned potential, and not DFT (102 atoms): 27 s on one shared H100.", "rev-vdW-DF2 relaxation of a slab, 6 runs (96 to 102 atoms): 43 to 181 s each on 16 vCPUs (AMD EPYC, Intel Xeon).", "rev-vdW-DF2 single point on a slab, with a search for lower electronic states, 3 runs (96 to 102 atoms): 25 to 308 s each on 16 vCPUs (AMD EPYC).", "r²SCAN+rVV10 single point on a slab, with a search for lower electronic states, 2 runs (96 to 102 atoms): 137 to 296 s each on 16 vCPUs (AMD EPYC, Intel Xeon).", "optB88-vdW single point on a slab, with a search for lower electronic states, 2 runs (96 to 102 atoms): 42 to 90 s each on 16 vCPUs (AMD EPYC, Intel Xeon).", "RPBE single point on a slab, with a search for lower electronic states, 2 runs (96 to 102 atoms): 25 to 31 s each on 16 vCPUs (AMD EPYC).", "rev-vdW-DF2 force constants of an adsorbate by finite differences in the DFT code (102 atoms): 862 s on 16 vCPUs (AMD EPYC)."]}